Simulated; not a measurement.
{"formula": "Cs2LiAmI6", "space_group": "Fm-3m", "property": "magnetic ground state among collinear orders", "method": {"name": "r²SCAN+rVV10", "program": "dft", "known_error": "On compounds of Ce, Yb and the actinides in our tests, it told rightly whether a magnet has a net moment or is an antiferromagnet in 29 of 41, and gave moments to 30 of 43 that have no magnetic order."}, "notes": ["The moments are spins alone, and a site's is that within a sphere whose radius is about 0.4 of its atom's shortest bond.", "The values with spin–orbit coupling rest on a further run, with no atom moved and the spins started along c. All the others leave it out.", "Nearly all the compounds of Am from which the hull is built are copies of like elements' compounds, so a missing competing phase is likelier than usual.", "A partly filled 5f shell has several states in r²SCAN, and a calculation can end in one that is up to 0.1 eV per atom above the lowest, with another gap and another ranking of the magnetic orders. In our tests against measurement, r²SCAN bound trivalent americium too weakly, by about 0.8 eV for each Am atom, and tetravalent by 0.4. So it can make americium divalent where it really isn't.", "The moments on americium are the spins alone, without the orbital moment. In trivalent americium, the usual kind, the orbital moment cancels the spin, so americium may really have no moment.", "r²SCAN puts the filled 5f levels of americium too high and the empty ones too low, so the real gap may be much wider than r²SCAN's, as it was by 1.5 to 2 eV in our tests of three dioxides.", "The ground state's two gaps alone don't show whether spin–orbit coupling has inverted the bands."], "caution": "Some of these results are doubtful; see the notes after them.", "values": {"magnetic_order": "ferromagnetic", "kind_of_order_is_decided_in_this_method": false, "net_moment_μB_per_formula_unit": 6.0, "magnetisation_T": 0.16, "site_moments_μB": {"Am": 6.01, "I": -0.03}, "with_spin_orbit": {"sizes_of_spin_moments_μB": {"Am": 5.81}, "net_spin_moment_μB_per_formula_unit": 5.87}, "without_it_on_the_same_k_points": {"sizes_of_spin_moments_μB": {"Am": 6.01}, "net_spin_moment_μB_per_formula_unit": 6.0}, "list_of_orders_from_another_structure_or_filling": [{"order": "parallel spins", "energy_meV_per_magnetic_atom": 0}, {"order": "spins opposed in 1/3 of the Am–Am pairs at 8.40 Å", "energy_meV_per_magnetic_atom": 0.3}, {"order": "spins opposed in all of the Am–Am pairs at 8.40 Å", "energy_meV_per_magnetic_atom": 101}]}, "structure": {"cell": {"a": 11.96}, "sites": [["Cs", "8c", 0.25, 0.25, 0.25], ["Li", "4a", 0, 0, 0], ["Am", "4b", 0.5, 0.5, 0.5], ["I", "24e", 0.2444, 0, 0]], "relaxed_in": "r²SCAN+rVV10", "starting_structure": "a guess, made by putting other elements into another crystal's structure, with its cell estimated from like compounds, by learned potentials and a fit to DFT's volumes"}, "ground_state": {"method": "r²SCAN+rVV10", "program": "dft", "energy_above_hull_meV_per_atom": 9}, "notes_on_the_results": {"notes": ["By their coarse meshes of k-points, the list's energies can be several meV off.", "The runs in the list of orders had another structure, spin state or filling of the orbitals than the ground state, so their energies don't measure the coupling of its spins.", "The magnetic order is undecided, since the lowest states are too close to rank with confidence. One of them has opposed spins and no net moment, and the values are for another.", "This is the lowest state found from ten collinear starts. The list's distances and energies, per Am, are from rougher runs with fewer k-points, on one structure close to the final one. With the two compared states relaxed and with the full k-points, the best other state lies 0.3 meV per Am higher.", "Parallel spins gain 96 meV per Am on leaving the crystal's symmetry, under which the electrons share a degenerate level's orbitals equally. That comes from filling some of those orbitals rather than others, together with the distortion, and mostly from the filling if the atoms hardly move.", "Spin–orbit coupling, which the search of orders leaves out, splits an f shell's levels by itself, so the real crystal may gain nothing by distorting.", "A distortion to a lower symmetry strains the crystal by up to 1.4% and shifts atoms by up to 0.01 Å, which is averaged out in the structure that is given."]}}